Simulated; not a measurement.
{"title": "On YF₃(010), one Y atom takes 3 Br in exchange for the surface's halide", "sort": "ligand exchange", "process": "A model of a step in thermal atomic layer etching. Materials and reagents are varied systematically, so this pair needn't be a known or workable etch.", "surface": "YF₃(010). The reacting atom is one of the top Y atoms, chosen for its low coordination. It starts with 8 F as neighbours, of which no F is terminal.", "notation": "Each energy is that of its equation's right side less the left, so it's negative where energy is released. What isn't in square brackets is a gas.", "series": [{"series": "On fluorides and fluorinated surfaces, a metal atom takes 3 Br in exchange for the surface's halide", "what_changes": "the surface", "here": "YF₃(010)"}, {"series": "On YF₃(010), one Y atom takes 3 of an anionic ligand in exchange for the surface's halide", "what_changes": "the ligand", "here": "Br"}, {"series": "On YF₃(010), one Y atom takes one Br after another", "what_changes": "their number", "here": 3}, {"series": "On fluorides and fluorinated surfaces, a metal atom takes as many Br as its valence", "what_changes": "the surface", "here": "YF₃(010)"}], "method": {"slab": "The slab was cut from the crystal, at r²SCAN+rVV10's lattice, as a stoichiometric and nonpolar one whose ending the learned potential PET-MAD chose. Both its sides were relaxed in r²SCAN+rVV10 before its lowest atoms were held. For this record DFT relaxed all but the 36 held atoms of the slab's 144 (Y₃₆F₁₀₈), in a periodic cell of 13.02 by 13.46 Å at 71° (1.66 nm²) that is 30 Å high.", "dft": "Plane-wave PAW DFT in our DFT code, with a cutoff of 570 eV (around which the plane waves fade out), the Γ point alone, Gaussian smearing of 0.02 eV and a dipole correction. Each gas is one molecule in a box, at the same cutoff. Structures were converged on r²SCAN+rVV10's own forces, to 0.03 eV/Å unless a doubt says otherwise, by our optimiser, in which a learned potential only chooses the next point. Each energy is then a single point with a search for lower electronic states, magnetic ones included. The values in HSE06-D3(BJ), rev-vdW-DF2, RPBE and ωB97M-V are such single points on r²SCAN+rVV10's structures, and not those methods' own minima or saddles. RPBE has no dispersion term, so can put a state that dispersion binds, as it does a large adsorbed molecule, far too high.", "search": "Each changed surface was searched with the potential PET-MAD-S 1.6, learned from r²SCAN without spin, with D3(BJ) added, in 432 to 480 relaxations from random starts, short hot dynamics, ligands placed anew and hops of anions. Only forms in which every ligand is whole and bonded to the reacting atom, and no other metal atom has moved by over 1.6 Å, were counted. Those counts include a deeper search, from new starts and with more moves of anions, for the surface with 2 Br on its Y atom and 2 F fewer, the surface with 3 Br on its Y atom and 3 F fewer and the surface without its Y atom and 3 F. The vacancy was also searched without the limit on moves, which gained 0.1 eV at most. Molecules' shapes and spins were searched with the learned potential OrbMol-v2. DFT relaxed the lowest one or few of each, and its own lowest is given. A lower form may exist.", "crystal": "The bulk crystal is YF₃ in the space group Pnma, relaxed in r²SCAN+rVV10, with a 4×3×5 mesh of k-points."}, "known_errors": ["This sort missed our check against the temperatures at which chlorosilanes and TiCl₄ begin to etch fluoride powders, which tests only an order. Over 17 cases, the energy of an atom's whole removal from one flat face in r²SCAN+rVV10 put 28 of 38 like pairs (74%) in the measured order, where the mark was 75% and chance gives 50%. Those cases rest on seven slabs, and no other ligand or sort of surface was tested.", "A search with twice the effort and another seed led DFT to a form of one of the changed surfaces over 0.1 eV lower in 11 of 46 repeated cases (by up to 1.33 eV). Those repeats were made without any deeper search. On halides, slabs with 1.5 to 2.1 times the atoms changed 12 cases' energies by 0.076 eV on average (2.1% of their mean size), and by at most 0.22. VASP, on the same structures and where it found the same total moments, changed 26 cases' energies by 0.035 eV on average (1.3% of their mean size), and by at most 0.18. A finer k-mesh changed 24 cases' energies by 0.007 eV on average (0.2% of their mean size), and by at most 0.08.", "With two or more ligands on the atom, one search alone can miss a far lower form. ", "Molecules and crystals passed our check of the changes between like cases, against measured or tabulated enthalpies, which include the vibrations that these energies lack. r²SCAN+rVV10's mean errors, with their shares of the enthalpies' mean size, were 0.17 eV (5%) for 19 sublimations of halides, 0.10 eV (9%) for 13 gaseous dimers and adducts, 0.31 eV (33%) for 9 gas reactions that each exchange two to four F for Cl (half of it from InF₃ alone) and 0.33 eV (35%) for 4 reactions that form gaseous acetylacetonates. In the first two groups its values mostly lie above the enthalpies. On r²SCAN+rVV10's structures the four shares were 4, 8, 50 and 52% in HSE06-D3(BJ); 11, 10, 39 and 46% in rev-vdW-DF2; 43, 42, 41 and 53% in RPBE; 4, 5, 35 and 24% in ωB97M-V.", "Energies are electronic ones, extrapolated to no smearing, with no zero-point, thermal or entropy terms and no spin–orbit coupling. They hold for this slab and coverage, and the slab's size wasn't varied for this case.", "These are differences between minima. No barrier was calculated, nor any decomposition of the ligands, and each gas is the one written molecule, though some would condense or form larger ones."], "values": [{"quantity": "energy to take up the last ligand from its acid", "definition": "[the surface with 2 Br on its Y atom and 2 F fewer] + HBr → [the surface with 3 Br on its Y atom and 3 F fewer] + HF", "eV": {"r²SCAN+rVV10": 0.12, "HSE06-D3(BJ)": -0.06, "rev-vdW-DF2": 0.19, "RPBE": 0.42, "ωB97M-V": 0.06}, "agreement": "The 4 methods with dispersion disagree on the sign, and span 0.25 eV, at least twice the size of r²SCAN+rVV10's value. RPBE, without dispersion, has the same sign as r²SCAN+rVV10."}, {"quantity": "energy for the atom to leave with its ligands", "definition": "[the surface with 3 Br on its Y atom and 3 F fewer] → [the surface without its Y atom and 3 F] + YBr₃", "eV": {"r²SCAN+rVV10": 6.29, "HSE06-D3(BJ)": 5.97, "rev-vdW-DF2": 5.34, "RPBE": 2.57, "ωB97M-V": 6.54}, "agreement": "The 4 methods with dispersion agree on the sign, and span 1.20 eV, or 19% of r²SCAN+rVV10's value. RPBE, without dispersion, has the same sign as r²SCAN+rVV10."}, {"quantity": "energy for the atom to leave as its plain halide", "definition": "[the starting surface] → [the surface without its Y atom and 3 F] + YF₃", "eV": {"r²SCAN+rVV10": 6.57, "HSE06-D3(BJ)": 5.97, "rev-vdW-DF2": 5.6, "RPBE": 3.51, "ωB97M-V": 6.66}, "agreement": "The 4 methods with dispersion agree on the sign, and span 1.06 eV, or 16% of r²SCAN+rVV10's value. RPBE, without dispersion, has the same sign as r²SCAN+rVV10."}, {"quantity": "energy of the whole removal from this site", "definition": "[the starting surface] + 3 HBr → [the surface without its Y atom and 3 F] + YBr₃ + 3 HF", "eV": {"r²SCAN+rVV10": 6.54, "HSE06-D3(BJ)": 5.73, "rev-vdW-DF2": 5.81, "RPBE": 3.68, "ωB97M-V": 6.65}, "agreement": "The 4 methods with dispersion agree on the sign, and span 0.92 eV, or 14% of r²SCAN+rVV10's value. RPBE, without dispersion, has the same sign as r²SCAN+rVV10."}, {"quantity": "energy of the whole removal from the bulk crystal", "definition": "[one Y atom's share of the bulk crystal] + 3 HBr → YBr₃ + 3 HF", "eV": {"r²SCAN+rVV10": 4.79, "HSE06-D3(BJ)": 4.26, "rev-vdW-DF2": 4.33, "RPBE": 2.79, "ωB97M-V": 4.81}, "agreement": "The 4 methods with dispersion agree on the sign, and span 0.55 eV, or 11% of r²SCAN+rVV10's value. RPBE, without dispersion, has the same sign as r²SCAN+rVV10."}, {"quantity": "energy to take up the last ligand from another reagent", "definition": "[the surface with 2 Br on its Y atom and 2 F fewer] + SiBr₄ → [the surface with 3 Br on its Y atom and 3 F fewer] + SiFBr₃", "eV": {"r²SCAN+rVV10": -0.43, "HSE06-D3(BJ)": -0.46, "rev-vdW-DF2": -0.29, "RPBE": -0.04, "ωB97M-V": -0.47}, "agreement": "The 4 methods with dispersion agree on the sign, and span 0.18 eV, or 42% of r²SCAN+rVV10's value. RPBE, without dispersion, has the same sign as r²SCAN+rVV10."}, {"quantity": "energy of the whole removal from this site by that reagent", "definition": "[the starting surface] + 3 SiBr₄ → [the surface without its Y atom and 3 F] + YBr₃ + 3 SiFBr₃", "eV": {"r²SCAN+rVV10": 4.89, "HSE06-D3(BJ)": 4.52, "rev-vdW-DF2": 4.37, "RPBE": 2.31, "ωB97M-V": 5.04}, "agreement": "The 4 methods with dispersion agree on the sign, and span 0.67 eV, or 14% of r²SCAN+rVV10's value. RPBE, without dispersion, has the same sign as r²SCAN+rVV10."}], "notes": ["With 2 Br, a ligand is mainly bonded to a neighbouring Y atom.", "With 3 Br, a ligand is mainly bonded to a neighbouring Y atom."], "states": {"about": "All of these are r²SCAN+rVV10's, unless a key names another method. An atom's number is its place in the cell, and a bonded neighbour is any atom within about 1.3 times the sum of the covalent radii. A slab's gap and edges are those of the whole thin slab at its k-points, surface states and underside included, so they aren't the material's own. Where a molecule has no bound empty level, its LUMO is a state of its box. The dipole is the whole cell's, and is positive where its positive end is on top. Numbers differ from state to state. Positions are those of the reacting atom, its ligands and their bonded neighbours, or of the atoms around a vacancy, with the vacuum along +z.", "each": [{"state": "the starting surface", "formula": "Y₃₆F₁₀₈", "bonded_neighbours_Å": {"Y27": "8 F at 2.22 to 2.46"}, "bonds_that_tie_it_to_the_surface_Å": {"Y27": [2.22, 2.22, 2.26, 2.27, 2.28, 2.32, 2.39, 2.46]}, "bader_charges_e": {"Y27": 2.43}, "gap_eV": {"r²SCAN+rVV10": 7.86, "HSE06-D3(BJ)": 9.2}, "band_edges_from_the_vacuum_eV": {"r²SCAN+rVV10": {"highest_filled": -9.48, "lowest_empty": -1.62}, "HSE06-D3(BJ)": {"highest_filled": -10.58, "lowest_empty": -1.39}}, "dipole_e_Å": 0.01, "positions_Å": "Y27 10.50 5.57 14.11; F57 12.57 6.51 14.15; F61 10.30 7.43 12.80; F67 8.23 6.51 14.16; F95 11.31 3.32 14.16; F101 11.38 5.33 11.98; F102 9.23 4.24 12.80; F124 10.25 7.39 15.37; F128 9.29 4.20 15.37"}, {"state": "the surface with 2 Br on its Y atom and 2 F fewer", "formula": "Y₃₆Br₂F₁₀₆", "other_starts_relaxed_by_dft_lie_higher_by_eV": [0.0, 0.0, 0.05], "bonded_neighbours_Å": {"Y27": "F126 2.21, F100 2.27, F57 2.29, F99 2.30, F61 2.31, F93 2.33, F122 2.58, Br144 2.89, Br143 3.42"}, "bonds_that_tie_it_to_the_surface_Å": {"Y27": [2.21, 2.27, 2.29, 2.3, 2.31, 2.33, 2.58]}, "ligands'_bonds_to_metal_atoms_Å": ["Br: Br143–Y25 2.88, Br143–Y27 3.42, Br143–Y35 2.94", "Br: Br144–Y8 3.47, Br144–Y11 2.92, Br144–Y27 2.89"], "rise_from_its_starting_place_Å": 0.03, "bader_charges_e": {"Y27": 2.38, "Br143": -0.71, "Br144": -0.72, "sum over the ligands": -1.43}, "gap_eV": {"r²SCAN+rVV10": 5.99, "HSE06-D3(BJ)": 6.79}, "dipole_e_Å": -0.29}, {"state": "the surface with 3 Br on its Y atom and 3 F fewer", "formula": "Y₃₆Br₃F₁₀₅", "other_starts_relaxed_by_dft_lie_higher_by_eV": [0.0], "bonded_neighbours_Å": {"Y27": "F57 2.25, F99 2.27, F98 2.28, F61 2.29, F125 2.33, F121 2.57, Br143 2.90, Br144 2.92, Br142 3.41"}, "bonds_that_tie_it_to_the_surface_Å": {"Y27": [2.25, 2.27, 2.28, 2.29, 2.33, 2.57]}, "ligands'_bonds_to_metal_atoms_Å": ["Br: Br142–Y25 2.87, Br142–Y27 3.41, Br142–Y35 2.94", "Br: Br143–Y8 3.29, Br143–Y11 2.94, Br143–Y27 2.90", "Br: Br144–Y27 2.92, Br144–Y28 2.86"], "rise_from_its_starting_place_Å": 0.01, "bader_charges_e": {"Y27": 2.34, "Br142": -0.71, "Br143": -0.71, "Br144": -0.71, "sum over the ligands": -2.13}, "gap_eV": {"r²SCAN+rVV10": 5.85, "HSE06-D3(BJ)": 6.66}, "band_edges_from_the_vacuum_eV": {"r²SCAN+rVV10": {"highest_filled": -7.92, "lowest_empty": -2.08}, "HSE06-D3(BJ)": {"highest_filled": -8.45, "lowest_empty": -1.79}}, "dipole_e_Å": -0.4, "positions_Å": "Y8 13.27 8.73 14.14; Y11 9.05 8.82 14.06; Y25 13.31 2.27 14.12; Y27 10.67 5.48 14.13; Y28 8.97 2.26 14.09; Y35 14.88 5.63 14.08; F57 12.68 6.46 13.88; F61 10.39 7.39 12.89; F98 11.33 5.25 11.96; F99 9.19 4.24 12.94; F121 8.37 6.63 14.22; F125 11.17 3.20 14.09; Br142 13.19 4.33 16.12; Br143 10.84 7.63 16.07; Br144 8.96 4.25 16.15"}, {"state": "HBr", "formula": "HBr", "bonded_neighbours_Å": {"H1": "Br2 1.42"}, "bader_charges_e": {"H1": 0.13, "Br2": -0.13}}, {"state": "HF", "formula": "HF", "bonded_neighbours_Å": {"H1": "F2 0.92"}, "bader_charges_e": {"H1": 0.72, "F2": -0.72}}, {"state": "the surface without its Y atom and 3 F", "formula": "Y₃₅F₁₀₅", "other_starts_relaxed_by_dft_lie_higher_by_eV": [0.08, 0.15], "bonded_neighbours_Å": {"F100": "Y27 2.15, Y29 2.22", "F60": "Y11 2.14, Y12 2.28", "F99": "Y12 2.16, Y26 2.18", "F124": "Y11 2.20, Y30 2.24", "F93": "Y25 2.17, Y27 2.21", "Y27": "F100 2.15, F96 2.20, F93 2.21, F103 2.22, F107 2.28, F125 2.28, F102 2.41", "Y11": "F60 2.14, F124 2.20, F70 2.23, F121 2.24, F64 2.25, F66 2.28, F57 2.48", "F56": "Y8 2.17, Y34 2.24"}, "gap_eV": {"r²SCAN+rVV10": 7.24, "HSE06-D3(BJ)": 8.47}, "dipole_e_Å": 0.33, "positions_Å": "Y11 9.01 8.77 13.99; Y27 9.16 2.35 14.03; F56 13.67 7.05 15.16; F60 10.40 7.58 12.88; F93 11.24 2.96 14.44; F99 11.41 5.34 11.85; F100 9.31 4.11 12.81; F124 8.19 6.81 14.54"}, {"state": "YBr₃", "formula": "YBr₃", "bonded_neighbours_Å": {"Y1": "Br3 2.58, Br4 2.59, Br2 2.59"}, "bader_charges_e": {"Y1": 2.07, "Br2": -0.69, "Br3": -0.69, "Br4": -0.69}, "homo_lumo_gap_eV": {"r²SCAN+rVV10": 4.2, "HSE06-D3(BJ)": 4.8}, "positions_Å": "Y1 8.10 8.11 7.66; Br2 10.57 8.38 6.96; Br3 6.43 6.94 6.07; Br4 7.28 9.06 9.92"}, {"state": "YF₃", "formula": "YF₃", "bonded_neighbours_Å": {"Y1": "F2 1.99, F4 1.99, F3 1.99"}, "bader_charges_e": {"Y1": 2.32, "F4": -0.77}}, {"state": "SiBr₄", "formula": "SiBr₄", "bonded_neighbours_Å": {"Si1": "Br4 2.19, Br3 2.19, Br5 2.19, Br2 2.19"}, "bader_charges_e": {"Si1": 2.72, "Br5": -0.68}}, {"state": "SiFBr₃", "formula": "SiBr₃F", "bonded_neighbours_Å": {"Si1": "F2 1.58, Br3 2.18, Br4 2.18, Br5 2.18"}, "bader_charges_e": {"Si1": 2.94, "F2": -0.86, "Br5": -0.69}}]}, "run_times": ["r²SCAN+rVV10 relaxation in our DFT code, with the learned potential PET-MAD choosing the steps, 13 runs (140 to 144 atoms): 48 to 148 s each on 16 vCPUs (AMD EPYC, Intel Xeon).", "r²SCAN+rVV10 single point in our DFT code, with a search for lower electronic states, 13 runs (140 to 144 atoms): 97 to 494 s each on 16 vCPUs (AMD EPYC, Intel Xeon).", "search for low forms with the learned potential PET-MAD and D3(BJ), 9 runs (140 to 144 atoms): 1,145 to 5,149 s each on 16 vCPUs (AMD EPYC, Intel Xeon).", "search for low forms with the learned potential PET-MAD and D3(BJ) (144 atoms): 2,673 s on 32 vCPUs (AMD EPYC).", "rev-vdW-DF2 single point in our DFT code, with a search for lower electronic states, 5 runs (140 to 144 atoms): 47 to 104 s each on 16 vCPUs (AMD EPYC, Intel Xeon 6975P-C).", "RPBE single point in our DFT code, with a search for lower electronic states, 5 runs (140 to 144 atoms): 35 to 105 s each on 16 vCPUs (AMD EPYC, Intel Xeon).", "HSE06-D3(BJ) single point in our DFT code, with a search for lower electronic states, 2 runs (140 to 144 atoms): 19 to 22 s each on one H200.", "ωB97M-V single point in our DFT code, with a search for lower electronic states, 2 runs (140 to 144 atoms): 54 s each on one H200.", "HSE06-D3(BJ) single point in our DFT code, with a search for lower electronic states, 3 runs (140 to 144 atoms): 21 to 34 s each on one H100.", "ωB97M-V single point in our DFT code, with a search for lower electronic states, 3 runs (140 to 144 atoms): 56 to 67 s each on one H100.", "search for a molecule's low forms with the learned potential OrbMol-v2, 6 runs (2 to 5 atoms): 9 to 16 s each on 8 vCPUs (AMD EPYC, Intel Xeon).", "r²SCAN+rVV10 relaxation of a molecule in our DFT code, with the learned potential OrbMol-v2 choosing the steps, 6 runs (2 to 5 atoms): 12 to 24 s each on 16 vCPUs (AMD EPYC, Intel Xeon).", "r²SCAN+rVV10 single point of a molecule in our DFT code, with a search for lower electronic states, 6 runs (2 to 5 atoms): 32 to 147 s each on 8 vCPUs (AMD EPYC, Intel Xeon).", "rev-vdW-DF2 single point of a molecule in our DFT code, with a search for lower electronic states, 6 runs (2 to 5 atoms): 18 to 81 s each on 8 vCPUs (AMD EPYC, Intel Xeon).", "RPBE single point of a molecule in our DFT code, with a search for lower electronic states, 6 runs (2 to 5 atoms): 9 to 37 s each on 8 vCPUs (AMD EPYC, Intel Xeon).", "HSE06-D3(BJ) single point of a molecule in our DFT code, with a search for lower electronic states, 3 runs (2 to 4 atoms): 19 to 25 s each on 8 vCPUs (AMD EPYC).", "ωB97M-V single point of a molecule in our DFT code, with a search for lower electronic states, 3 runs (2 to 4 atoms): 59 to 103 s each on 8 vCPUs (AMD EPYC).", "HSE06-D3(BJ) single point of a molecule in our DFT code, with a search for lower electronic states (4 atoms): 54 s on 16 vCPUs (AMD EPYC).", "ωB97M-V single point of a molecule in our DFT code, with a search for lower electronic states (4 atoms): 54 s on 16 vCPUs (AMD EPYC).", "HSE06-D3(BJ) single point of a molecule in our DFT code, with a search for lower electronic states, 2 runs (5 atoms): 11 s each on one H200.", "ωB97M-V single point of a molecule in our DFT code, with a search for lower electronic states (5 atoms): 17 s on one H100.", "ωB97M-V single point of a molecule in our DFT code, with a search for lower electronic states (5 atoms): 17 s on one H200.", "r²SCAN+rVV10 single point of the bulk crystal in our DFT code, with a search for lower electronic states (16 atoms): 11 s on 16 vCPUs (AMD EPYC).", "rev-vdW-DF2 single point of the bulk crystal in our DFT code, with a search for lower electronic states (16 atoms): 7 s on 16 vCPUs (AMD EPYC).", "RPBE single point of the bulk crystal in our DFT code, with a search for lower electronic states (16 atoms): 6 s on 16 vCPUs (AMD EPYC).", "HSE06-D3(BJ) single point of the bulk crystal in our DFT code, with a search for lower electronic states (16 atoms): 19 s on one H100.", "ωB97M-V single point of the bulk crystal in our DFT code, with a search for lower electronic states (16 atoms): 21 s on one H100."]}